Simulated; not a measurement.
{"formula": "Mg3Pd3Ga", "space_group": "R-3m", "property": "plasma frequency and Fermi velocity", "method": {"name": "r²SCAN", "program": "The DFT code and BoltzTraP2 26.3.1", "known_error": "In our tests on 28 metals, its plasma frequencies missed the measured ones by 13% in the median and were mostly too high, most of all in the magnets Fe and FeSn, at 1.7 and 2.6 times the measured."}, "notes": ["BoltzTraP2 interpolated the bands from 3894 irreducible k-points. The sums over the Fermi surface are at 300 K, without spin–orbit coupling. The plasma frequency is Drude's, unscreened. All electrons are taken to have one mean free path λ, which isn't calculated. Correlations that make electrons heavier are left out."], "values": {"plasma_frequency_eV": 5.66, "rms_fermi_velocity_1e5_m_per_s": 7.13, "resistivity_times_mean_free_path_1e-16_ohm_m2": 12.3, "lowest_plasma_frequency_eV": 5.63, "highest_plasma_frequency_eV": 5.73, "resistivity_times_mean_free_path_along_best_axis_1e-16_ohm_m2": 12.3, "resistivity_times_mean_free_path_along_worst_axis_1e-16_ohm_m2": 12.3}, "structure": {"cell": {"a": 8.671, "c": 5.511}, "sites": [["Mg", "9d", 0.5, 0, 0.5], ["Pd", "9e", 0.5, 0, 0], ["Ga", "3b", 0, 0, 0.5]], "relaxed_in": "r²SCAN", "starting_structure": "a calculated one from the Alexandria database"}, "ground_state": {"method": "r²SCAN", "program": "dft", "energy_above_hull_meV_per_atom": 59, "magnetic_order": "none"}, "notes_on_the_results": {"notes": ["The plasma frequency is 5.63 eV in the ab plane and 5.73 along c, with a root mean square of 5.66. On their own k-mesh, these sums have 0.41 states per eV and atom at the Fermi level."]}, "run_times": {"this_property": ["r²SCAN single point with band energies, 2 runs (7 atoms, 448 k-points): 14 s (bands at 85 k-points) and 19 s (bands at 215 k-points) on 4 vCPUs (AMD EPYC).", "r²SCAN single point with band energies, 9 runs (7 atoms, 448 k-points): from 10 s (bands at 320 k-points) to 27 s (bands at 1,298 k-points) on 16 vCPUs (AMD EPYC), summing to 2.4 min.", "BoltzTraP2, band interpolation and Boltzmann transport, 4 runs (7 atoms, 4 bands): from 11 s (215 irreducible k-points) to 16 s (1,368 irreducible k-points) on 4 vCPUs, summing to 52 s.", "BoltzTraP2, band interpolation and Boltzmann transport (7 atoms, 4 bands, 3,894 irreducible k-points): 73 s on 32 vCPUs (AMD EPYC).", "Together these used 83 vCPU-minutes."]}}